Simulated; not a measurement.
{"step": "Cu(dmap)* → Cu(CH3N(CH2)CH2CH(CH3)O)* + H*", "abbreviations": {"dmap": "1-dimethylamino-2-propoxide, C5H12NO"}, "face": "θ-CuAl₂(101)", "about": "Part of a network of reactions for the thermal atomic layer deposition of CuAl2 on itself. The slab was cut from the crystal at rev-vdW-DF2's lattice (a = 6.044, c = 4.870 Å), and is 6.3 Å thick, with its lowest 42% of atoms held and Al and Cu outermost. In rev-vdW-DF2 its surface energy is 20% above that of the lowest face that was tried, (001), at chemical potentials midway between those of the film's equilibria with its two neighbouring solids. In rev-vdW-DF2's tests of this slab with Cl, CO and an adatom, a finer k-mesh than the energies' moved an energy of adsorption by up to 0.03 eV (2.5%), a wider cell (where the site was the same) by 0.01 eV (1.1%), and more held layers by 0.11 eV (10.4%), where the percentages are of those energies' mean size. By rev-vdW-DF2's static energies this ending would take up more Al even at the film's Al-poor limit, so a lone fragment here binds to a face that would probably be partly covered. The film is taken to be this form of the crystal, though it may grow in another, or be amorphous.", "method": "Plane-wave PAW DFT in our DFT code. rev-vdW-DF2 made the structures and vibrations, from starts that learned potentials proposed, and r²SCAN+rVV10, optB88-vdW and RPBE are single points on those structures. optB88-vdW is close kin to rev-vdW-DF2, so their agreement shows little, and RPBE has no dispersion, so it binds large fragments too weakly. A star marks what is adsorbed. Each fragment is alone in its cell on a clean face, where a film that grows is crowded and rough. Energies are electronic, with no zero-point energy unless they say so. The slab is Al48Cu24, with its lowest 30 atoms held, in a cell of 1.41 nm² by 25 Å, with a dipole correction. Its k-mesh is 2×2 shifted for structures and 3×3 shifted for energies, which are extrapolated from a Gaussian smearing of 0.2 eV. Each energy had a search for lower electronic states. rev-vdW-DF2's also tested for a magnet, and the other methods have spin only where it found one. Wavenumbers are with the slab held still, so by the reduced mass the stretch of a bond to one of its atoms is too low, by up to about half where that atom is much the lighter. Reactants and products are each at their lowest found, and apart, from runs that aren't among those timed here. Atoms count as bonded within 1.22 times the sum of their covalent radii plus 0.1 Å, and hollows of different stacking aren't told apart.", "search": "The learned potential PET-MAD began 18 scans and 40 guesses with the bonds half made, and refined the lowest, which it also tried at 24 other places. Another learned potential climbed from 32 copies of the lowest tops. DFT tried 2 of the lowest paths, and a lower one may exist. Moves between sites and conformers are taken to be faster than the step. One calculator jumped between all these structures, which is the likely cause of any warning on its trajectory's energy.", "known_errors": ["Against 15 barriers of small molecules on Ru, Rh, Ir and NiAl, derived from measurements (three are those of functionals that match molecular beams, one of them RPBE), the mean absolute error was 0.41 eV (46% of the mean size) in rev-vdW-DF2, 0.50 (55%) in r²SCAN+rVV10, 0.35 (39%) in optB88-vdW and 0.16 (18%) in RPBE. On average rev-vdW-DF2 put the 7 from the gas 0.56 eV (77%) too low, the 5 splittings on the surface 0.29 eV (31%) too low and the 3 recombinations 0.28 eV (22%) too high. In rev-vdW-DF2, 29 differences between them of over 0.2 eV (0.87 on average) were 58% off, and 86% had the right sign. So rev-vdW-DF2 missed our pass mark (0.2 eV and 25%, with differences under 50% off and 85% right in sign). RPBE met it. Trends between faces are barely tested. No measured case had a halogen, a precursor or a large ligand, or was on Mo or a silicide.", "In all 26 whole reactions that were checked against tabulated enthalpies (of metal halides, carbonyls and RuO₄), all four methods put the way from the gaseous precursor to the film too far uphill, by a mean 1.6 to 1.9 eV a molecule (47% to 57% of the mean size). Their spread doesn't show this error, and how it's shared among the steps is unknown.", "A random 162 steps were searched again on PET-MAD alone, about three times as hard and from another seed. In rev-vdW-DF2 its top was over 0.1 eV lower (about 14% of a typical barrier) in 24, and that much higher in 11. Only 10 of the lower ones were converged saddles that lead to the products, and those were at most 0.5 eV lower.", "As a test of the program alone, VASP made r²SCAN+rVV10 single points on the same structures for 1099 steps of smaller fragments without spin. Its barriers differed from our DFT code's by a mean 0.004 eV (0.6% of their mean size), and by at most 0.03."], "outcome": "The top is a saddle that was converged on DFT's forces, with a negative curvature along its mode. DFT relaxations from its two sides gave the structures before and after it. Those could stop at 0.05 eV/Å, so either may be a shelf and no true minimum.", "top_above_the_reactants_eV": {"rev-vdW-DF2": 1.87, "r²SCAN+rVV10": 1.93, "optB88-vdW": 1.91, "RPBE": 1.73, "range": "0.20 eV, 11% of their mean size (0.06 eV without RPBE)"}, "reaction_energy_eV": {"rev-vdW-DF2": 0.27, "r²SCAN+rVV10": 0.27, "optB88-vdW": 0.24, "RPBE": 0.36, "range": "0.12 eV, 42% of their mean size (0.03 eV without RPBE)", "signs": "agree"}, "rates": {"about": "By transition-state theory, at kT/h over the highest in free energy of the top and the two sides, with no tunnelling, diffusion or count of equivalent paths. Where two fragments meet, a constant is per site, and is to be multiplied by both coverages. The adsorbate's atoms vibrate harmonically on a rigid slab, with imaginary modes and those under 50 cm⁻¹ raised to that, which understates the entropy of what is loosely bound.", "°C": [200, 300, 400], "forward": {"rev-vdW-DF2_zero_point_change_to_the_top_eV": -0.2, "rev-vdW-DF2_prefactor_over_the_top_at_300_°C_per_s": "2.2e+13", "log10_rate_constant_per_s": {"rev-vdW-DF2": [-4.5, -1.3, 1.0], "r²SCAN+rVV10": [-5.2, -1.9, 0.5], "optB88-vdW": [-4.9, -1.6, 0.7], "RPBE": [-3.0, -0.1, 2.0], "range": [2.2, 1.8, 1.5], "range_without_RPBE": [0.7, 0.6, 0.5]}}, "backward": {"rev-vdW-DF2_zero_point_change_to_the_top_eV": -0.05, "rev-vdW-DF2_prefactor_over_the_top_at_300_°C_per_s": "7.5e+13", "log10_rate_constant_per_s": {"rev-vdW-DF2": [-2.7, 0.3, 2.4], "r²SCAN+rVV10": [-3.4, -0.3, 1.9], "optB88-vdW": [-3.4, -0.3, 1.9], "RPBE": [-0.3, 2.3, 4.1], "range": [3.1, 2.6, 2.2], "range_without_RPBE": [0.7, 0.6, 0.5]}}}, "in_rev-vdW-DF2": {"apart": {"Cu(dmap)*": "Cu to 5 Al and 1 Cu; O to 1 Al and 1 Cu", "Cu(CH3N(CH2)CH2CH(CH3)O)*": "Cu to 5 Al and 1 Cu; C to 1 Al; N to 1 Al; O to 1 Al and 1 Cu", "H*": "H to 1 Al and 1 Cu"}, "along_the_path": {"before": {"eV_against_the_top_on_the_structures_mesh": -1.01, "parting_C13–H15_Å": 1.11, "bonded": "Cu to 5 Al and 1 Cu; O to 1 Al"}, "top": {"eV_against_the_top_on_the_structures_mesh": 0.0, "parting_C13–H15_Å": 2.04, "bonded": "Cu to 5 Al and 1 Cu; O to 1 Al; H to 1 Al and 1 Cu"}, "after": {"eV_against_the_top_on_the_structures_mesh": -0.7, "parting_C13–H15_Å": 4.42, "bonded": "Cu to 5 Al and 1 Cu; O to 1 Al; C to 1 Al; H to 1 Al and 1 Cu"}}, "at_the_top": {"bonds_to_the_slab_Å": {"Cu1–Al(s)": [2.43, 2.47, 2.59, 2.75, 2.86], "Cu1–Cu(s)": [2.49], "O8–Al(s)": [1.82], "H15–Cu(s)": [1.67], "H15–Al(s)": [1.87]}, "own_bonds_Å": {"C2–C6": 1.52, "Cu1–O8": 2.06, "C6–O8": 1.42, "C6–C9": 1.54, "C9–N12": 1.47, "N12–C13": 1.33, "N12–C17": 1.46}, "bader_charge_e": -1.53, "bader_charges_e": {"Cu1": -0.65, "C2": 0.02, "C6": 0.52, "O8": -1.32, "C9": 0.33, "N12": -1.11, "C13": 0.51, "C17": 0.34}, "work_function_eV": {"clean": 4.6, "with_it": 3.17}, "d_band_centre_of_the_bonded_atoms_when_clean_eV": -3.3, "largest_move_of_a_slab_atom_Å": 0.16, "wavenumbers_cm-1": "127i 40 55 73 92 102 115 133 153 188 205 233 240 258 306 340 368 411 466 517 537 640 687 778 849 858 884 940 1006 1046 1069 1089 1101 1123 1223 1257 1299 1305 1332 1345 1364 1391 1403 1421 1427 1436 1442 1459 1529 2841 2918 2922 2947 2992 3004 3010 3030 3045 3065 3180", "structure_Å": "Cu1 0.00 0.00 0.42; C2 0.05 -1.37 3.48; H3 0.09 -0.28 3.59; H4 0.11 -1.84 4.47; H5 0.93 -1.68 2.90; C6 -1.20 -1.83 2.74; H7 -1.10 -2.92 2.57; O8 -1.32 -1.16 1.49; C9 -2.55 -1.64 3.48; H10 -2.42 -1.90 4.55; H11 -3.28 -2.34 3.05; N12 -3.14 -0.31 3.39; C13 -4.30 -0.11 2.79; H14 -4.87 -0.96 2.43; H15 -4.32 0.90 1.02; H16 -4.81 0.84 2.96; C17 -2.37 0.84 3.85; H18 -3.04 1.68 4.05; H19 -1.81 0.58 4.76; H20 -1.65 1.15 3.06; Al(s) 0.37 0.13 -1.98; Al(s) -1.64 1.63 -0.74; Al(s) 1.35 -2.27 -0.68; Cu(s) 2.40 0.04 -0.25; Al(s) 1.06 2.19 0.01; Al(s) -2.07 -1.76 -0.06; Cu(s) -3.76 0.05 -0.30; Al(s) -5.08 2.18 -0.11"}}, "doubts": ["Some of these results are doubtful; see the notes after them."], "notes_on_the_results": {"doubts": ["Cu(CH3N(CH2)CH2CH(CH3)O)* moves an atom of the slab by 0.86 Å, so it doesn't simply lie on the face as that was cut."]}, "run_times": ["a search for a fragment's poses with the learned potential PET-MAD (92 atoms): 651 s on 16 vCPUs (Intel Xeon).", "a search for a step's saddles with the learned potential PET-MAD (92 atoms): 1,043 s on 16 vCPUs (AMD EPYC).", "rev-vdW-DF2 search for a saddle and its ends in our DFT code, with the learned potential PET-MAD choosing the steps (92 atoms): 2,288 s on 16 vCPUs (Intel Xeon).", "rev-vdW-DF2 relaxation of a slab in our DFT code (72 atoms): 53 s on 16 vCPUs (Intel Xeon).", "rev-vdW-DF2 single point on a slab in our DFT code, with a search for lower electronic states, 3 runs (72 to 92 atoms): 18 to 351 s each on 16 vCPUs (AMD EPYC, Intel Xeon).", "r²SCAN+rVV10 single point on a slab in our DFT code, with a search for lower electronic states, 2 runs (72 to 92 atoms): 322 to 379 s each on 16 vCPUs (Intel Xeon).", "optB88-vdW single point on a slab in our DFT code, with a search for lower electronic states, 2 runs (72 to 92 atoms): 32 to 94 s each on 16 vCPUs (Intel Xeon).", "RPBE single point on a slab in our DFT code, with a search for lower electronic states, 2 runs (72 to 92 atoms): 27 to 37 s each on 16 vCPUs (AMD EPYC).", "searches for saddles and their ends with a learned potential, and not DFT (92 atoms): 45 s on one shared H100.", "rev-vdW-DF2 force constants of an adsorbate by finite differences in our DFT code, 4 runs (92 atoms): 346 to 566 s each on 16 vCPUs (AMD EPYC)."]}